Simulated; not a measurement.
{"formula": "CeHBr", "space_group": "R-3m", "property": "plasma frequency and Fermi velocity", "method": {"name": "r²SCAN+rVV10", "program": "The DFT code and BoltzTraP2 26.3.1", "known_error": "In our tests on 28 metals, its plasma frequencies missed the measured ones by 13% in the median and were mostly too high, most of all in the magnets Fe and FeSn, at 1.7 and 2.6 times the measured."}, "notes": ["BoltzTraP2 interpolated the bands from 544 irreducible k-points. The sums over the Fermi surface are at 300 K, without spin–orbit coupling, averaged over magnetic domains. The plasma frequency is Drude's, unscreened. All electrons are taken to have one mean free path λ, which isn't calculated. Correlations that make electrons heavier are left out.", "These are the figures of the magnetic order that is given, and can change much with that order.", "Where Ce's 4f states lie at the Fermi level, their correlation can make the real velocity and plasma frequency far lower.", "The remaining notes are on the crystal's structure and ground state.", "r²SCAN leaves the 4f electron of trivalent Ce at the Fermi level, which can make an insulator a metal. A partly filled 4f shell has several states in r²SCAN, and a calculation can end in one that is up to 0.1 eV per atom above the lowest.", "Without a U, r²SCAN+rVV10 can turn an insulating oxide or halide with moments into a metal.", "r²SCAN+rVV10 can give a metal moments that are too large, or that the real one lacks, and can choose the wrong order."], "caution": "Some of these results are doubtful; see the notes after them.", "values": {"plasma_frequency_eV": 0.51, "rms_fermi_velocity_1e5_m_per_s": 0.97, "resistivity_times_mean_free_path_1e-16_ohm_m2": 294, "lowest_plasma_frequency_eV": 0.06, "highest_plasma_frequency_eV": 0.62, "resistivity_times_mean_free_path_along_best_axis_1e-16_ohm_m2": 200, "resistivity_times_mean_free_path_along_worst_axis_1e-16_ohm_m2": null}, "structure": {"cell": {"a": 4.063, "c": 29.456}, "sites": [["Ce", "6c", 0, 0, 0.1172], ["H", "6c", 0, 0, 0.1973], ["Br", "6c", 0, 0, 0.3859]], "relaxed_in": "r²SCAN+rVV10", "starting_structure": "a calculated one from the Open Quantum Materials Database"}, "ground_state": {"method": "r²SCAN+rVV10", "program": "dft", "energy_above_hull_meV_per_atom": 0, "magnetic_order": "antiferromagnetic"}, "notes_on_the_results": {"notes": ["The plasma frequency is 0.62 eV in the ab plane and 0.06 along c, with a root mean square of 0.51. On their own k-mesh, these sums have 0.25 states per eV and atom at the Fermi level.", "The resistivity times λ is 200 × 10⁻¹⁶ Ω m² in the ab plane and 5200 along c, with a harmonic mean of 294. A product of over 999 isn't given as a value, since it is only rough, and the k-mesh's noise can make it far too low.", "A plasma frequency under 0.2 eV may be mostly the k-mesh's noise.", "In this method it has few carriers, whose number rests on a slight overlap of the bands, so these figures are only rough.", "The remaining notes are on the crystal's structure and ground state.", "In its magnetic order, a distortion strains the crystal by up to 0.3% and shifts atoms by up to 0.02 Å, which is averaged out in the structure that is given."]}, "run_times": {"this_property": ["r²SCAN+rVV10 single point with band energies, 5 runs (12 atoms, 336 k-points, spin-polarised): from 36 s (bands at 320 k-points) to 67 s (bands at 544 k-points) on 16 vCPUs (Intel Xeon), summing to 4.2 min.", "BoltzTraP2, band interpolation and Boltzmann transport, 3 runs (12 atoms, 18 bands): from 4 s (84 irreducible k-points) to 8 s (544 irreducible k-points) on 4 vCPUs (AMD EPYC), summing to 18 s.", "Together these used 69 vCPU-minutes."]}}